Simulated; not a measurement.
{"material": "Sc₅Sn₃ on CdZnTe₂(001)", "family": "metallic compounds on III–V and II–VI semiconductors", "design": {"semiconductor": "CdZnTe2", "face": "(001)", "contact": "Sc5Sn3"}, "name": "Sc₅Sn₃ on CdZnTe₂(001)", "semiconductor": "CdZnTe2", "semiconductor_face": "(001)", "contact": "Sc5Sn3", "contact_structure": "relaxed from COD 8104090", "contact_space_group": "P6_3/mcm", "spin": "none, so any magnetic order is left out", "terminating_element": null, "segregated_element": null, "method": "Periodic cells of alternating semiconductor and contact, each with two interfaces and its own orientation of the contact, which takes the strain. The learned potential PET-MAD chose each cell's endings and arrangement. Our DFT code then relaxed all but the semiconductor's middle in r²SCAN (PAW, 480 eV). A barrier joins r²SCAN's Fermi level to the bulk's HSE06 band edges through the electrostatic potential in that middle, with spin–orbit coupling in the valence edge. It and the interface energy are means of the cell's two interfaces. The interface energy is against the bulk semiconductor and the strained contact, whose strain energy is the learned potential's, at the chemical potentials given, which are in the middle of any range that is left free, and against the pure element for any added atoms. That with no reservoir has each cell at the potentials that favour it least, of those that the two crystals allow with the difference between the two mixed elements held as given. A relaxation has settled once its forces are under 0.12 eV/Å and the next step promises under 0.03 eV, or once they are under 0.35 eV/Å and two steps have gained under 0.03 eV.", "check_against_measurements": {"summary": "This method failed its comparison with measurements on such contacts. Against 47 published barriers of cleanly laid contacts on III–V crystals, nearly all pure metals and two on an antimony-covered face, it was 0.30 eV off (root mean square), and 0.19 eV too low on average. The difference between two contacts on one crystal was 0.22 eV off, which is worse than the 0.17 eV of predicting none, though the difference between two semiconductors under one metal did beat that. These compounds, the ordered alloys and interface energies are unchecked. So these values are this method's, and aren't known to be a real contact's.", "properties": {}}, "notes": ["every interface is clean and at 0 K; the search lets the outer 3 to 4 Å of each crystal mix, which for a reactive metal can take up most or all of the contact, as that may be only 11 Å thick", "the search is short and can miss the lowest arrangement, and the barriers have no image lowering or band bending", "the k-mesh is shifted to leave out the zone's centre, so states at a band's very edge aren't sampled; a negative barrier means that the Fermi level lies in the band, and its size is rough", "VASP supplied the band edges' small steps from the k-mesh to the true extrema, and the spin–orbit shift", "the two mixed elements' chemical potentials differ as the energies of formation of CdTe and ZnTe do, or as nearly as the contact allows", "CdZnTe₂ is an ordered crystal, which stands for the alloy with equal parts", "a parent compound's calculated gap is 0.2 to 0.4 eV too narrow, so this crystal's is probably narrower than the real alloy's", "the comparison with measurements above has no II–VI crystal; in a separate one, electron barriers on ZnS, ZnTe and CdTe were nearly 0.4 eV too low"], "caution": "Some of these results are doubtful; see the notes after them.", "electron_barrier_eV": 0.39, "hole_barrier_eV": 1.09, "hse06_band_gap_eV": 1.48, "interface_energy_J_per_m2": -0.28, "interface_energy_with_no_reservoir_J_per_m2": 0.42, "values_are": "means over the cells", "cells_without_a_result": 0, "barrier_standard_error_eV": 0.1, "barrier_standard_error_is": "from the 0.14 eV by which such a contact's cells usually scatter", "chemical_potentials_against_the_elements_eV": {"Cd": -0.56, "Zn": -0.56, "Te": -0.56, "Sc": -0.66, "Sn": -1.1}, "cells": [{"contact_face": "(10-11)", "contact_strains_percent": [6.1, -6.0], "area_angstrom2": 79.8, "formula": "Cd16Sc32Sn15Te37Zn16", "electron_barrier_eV": 0.32, "hole_barrier_eV": 1.16, "interface_energy_J_per_m2": -0.35, "k_mesh": [4, 4, 1], "largest_force_eV_per_angstrom": 0.112, "relaxation_settled": true, "thickest_mixed_layer_angstrom": 1.9, "contact_atoms": 47, "contact_atoms_over_3.6_angstrom_from_the_semiconductors": 26, "structure_from_the_learned_potential": {"lattice_angstrom": [[-8.936, 0.0, 0.0], [-4.468, -8.936, 0.0], [0.341, 1.297, 41.575]], "species": ["Sc", "Sc", "Sn", "Sc", "Sn", "Sc", "Sn", "Sc", "Sc", "Sc", "Te", "Sc", "Te", "Sc", "Te", "Te", "Te", "Cd", "Cd", "Cd", "Cd", "Te", "Te", "Te", "Te", "Zn", "Zn", "Zn", "Zn", "Te", "Te", "Te", "Te", "Cd", "Cd", "Cd", "Cd", "Te", "Te", "Te", "Te", "Zn", "Zn", "Zn", "Zn", "Te", "Te", "Te", "Te", "Cd", "Cd", "Cd", "Cd", "Te", "Te", "Te", "Te", "Zn", "Zn", "Zn", "Zn", "Te", "Te", "Te", "Te", "Cd", "Cd", "Cd", "Cd", "Te", "Te", "Te", "Te", "Zn", "Zn", "Zn", "Sc", "Zn", "Te", "Sc", "Te", "Sc", "Te", "Te", "Sc", "Sc", "Sn", "Sc", "Sc", "Sn", "Sc", "Sn", "Sc", "Sc", "Sn", "Sc", "Sn", "Sc", "Sc", "Sn", "Sc", "Sc", "Sn", "Sc", "Sc", "Sn", "Sc", "Sn", "Sc", "Sc", "Sn", "Sc", "Sn", "Sc", "Sc", "Sn"], "cartesian_positions_angstrom": [[-2.362, -1.659, -17.685], [-9.323, -5.884, -17.782], [-8.523, -0.829, -17.0], [-5.825, -7.436, -16.962], [-6.916, -4.698, -16.601], [-3.742, -4.708, -16.556], [-8.53, -8.47, -16.11], [-5.793, -2.068, -15.935], [-9.297, -3.51, -15.411], [-11.248, -7.737, -15.363], [-3.095, -2.62, -14.793], [-1.239, -0.394, -14.457], [-10.155, -5.678, -13.442], [-7.574, -6.458, -14.144], [-4.697, -6.556, -14.349], [-7.594, -1.57, -13.677], [-7.366, -8.635, -12.257], [-6.908, -3.401, -11.503], [-10.96, -6.322, -10.797], [-6.64, -6.088, -11.048], [-2.306, -1.698, -10.338], [-8.774, -2.271, -9.372], [-4.786, -2.301, -9.389], [-8.787, -6.693, -9.148], [-4.396, -6.68, -9.378], [-8.948, -4.436, -7.784], [-4.458, -4.454, -7.847], [-4.501, -0.091, -7.833], [0.036, -0.012, -7.856], [-2.234, -4.468, -6.376], [-6.702, -4.468, -6.376], [-6.702, 0.0, -6.376], [-2.234, 0.0, -6.376], [-11.169, -6.702, -4.653], [-6.702, -6.702, -4.653], [-6.702, -2.234, -4.653], [-2.234, -2.234, -4.653], [-8.936, -6.702, -2.929], [-4.468, -6.702, -2.929], [-4.468, -2.234, -2.929], [-8.936, -2.234, -2.929], [-8.936, -4.468, -1.464], [-4.468, -4.468, -1.464], [-4.468, 0.0, -1.464], [0.0, 0.0, -1.464], [-2.234, -4.468, 0.0], [-6.702, -4.468, 0.0], [-6.702, 0.0, 0.0], [-2.234, 0.0, 0.0], [-11.169, -6.702, 1.724], [-6.702, -6.702, 1.724], [-6.702, -2.234, 1.724], [-2.234, -2.234, 1.724], [-8.936, -6.702, 3.447], [-4.468, -6.702, 3.447], [-4.468, -2.234, 3.447], [-8.936, -2.234, 3.447], [-8.936, -4.468, 4.912], [-4.468, -4.468, 4.912], [-4.468, 0.0, 4.912], [0.0, 0.0, 4.912], [-2.234, -4.468, 6.376], [-6.702, -4.468, 6.376], [-6.702, 0.0, 6.376], [-2.234, 0.0, 6.376], [-10.978, -6.743, 8.104], [-6.896, -6.688, 8.062], [-6.481, -2.222, 8.11], [-2.344, -2.229, 8.056], [-4.456, -6.258, 9.52], [-8.934, -2.508, 9.61], [-8.885, -6.783, 10.074], [-4.395, -2.188, 10.152], [-9.965, -4.461, 11.102], [-5.397, -8.019, 11.133], [-1.815, -1.427, 11.192], [-8.646, -8.977, 12.024], [-3.154, -5.614, 11.773], [-11.487, -8.386, 12.752], [-2.868, -3.29, 13.247], [-8.91, -3.13, 13.52], [-0.998, -0.435, 13.615], [-7.282, -7.134, 13.901], [-5.5, -4.124, 13.863], [-4.205, -6.453, 14.524], [-6.625, -1.734, 14.608], [-3.706, -1.185, 15.17], [-9.903, -7.629, 15.193], [-7.814, -4.974, 15.653], [-10.962, -5.022, 15.772], [-1.069, -2.287, 16.117], [-12.713, -8.888, 16.24], [-4.497, -3.815, 16.777], [-6.514, -8.042, 16.853], [-7.262, -2.944, 17.549], [-5.477, -0.598, 17.583], [-8.925, -6.825, 17.996], [-3.23, -6.818, 18.041], [-9.981, -4.12, 18.452], [-2.823, -1.785, 18.481], [-6.491, -5.614, 19.138], [-8.989, -0.945, 19.217], [-3.738, -4.777, 19.908], [-5.488, -2.414, 19.97], [-7.759, -8.677, 20.367], [-11.019, -8.667, 20.36], [-9.95, -5.987, 20.754], [-8.204, -3.624, 20.816], [-4.523, -7.47, 21.512], [-2.031, -2.78, 21.574], [-7.282, -6.639, 22.26], [-5.526, -4.284, 22.273], [-4.464, -1.582, 22.752], [-7.712, -1.576, 22.694], [-9.978, -7.828, 23.139], [-2.798, -5.471, 23.174]]}, "structure_relaxed_in_r2scan": {"lattice_angstrom": [[-8.936, 0.0, 0.0], [-4.468, -8.936, 0.0], [0.336, 1.33, 41.551]], "species": ["Sc", "Sc", "Sn", "Sc", "Sn", "Sc", "Sn", "Sc", "Sc", "Sc", "Te", "Sc", "Te", "Sc", "Te", "Te", "Te", "Cd", "Cd", "Cd", "Cd", "Te", "Te", "Te", "Te", "Zn", "Zn", "Zn", "Zn", "Te", "Te", "Te", "Te", "Cd", "Cd", "Cd", "Cd", "Te", "Te", "Te", "Te", "Zn", "Zn", "Zn", "Zn", "Te", "Te", "Te", "Te", "Cd", "Cd", "Cd", "Cd", "Te", "Te", "Te", "Te", "Zn", "Zn", "Zn", "Zn", "Te", "Te", "Te", "Te", "Cd", "Cd", "Cd", "Cd", "Te", "Te", "Te", "Te", "Zn", "Zn", "Zn", "Sc", "Zn", "Te", "Sc", "Te", "Sc", "Te", "Te", "Sc", "Sc", "Sn", "Sc", "Sc", "Sn", "Sc", "Sn", "Sc", "Sc", "Sn", "Sc", "Sn", "Sc", "Sc", "Sn", "Sc", "Sc", "Sn", "Sc", "Sc", "Sn", "Sc", "Sn", "Sc", "Sc", "Sn", "Sc", "Sn", "Sc", "Sc", "Sn"], "cartesian_positions_angstrom": [[-2.37, -1.66, -17.663], [-9.282, -5.95, -17.77], [-8.524, -0.858, -16.997], [-5.81, -7.469, -16.958], [-6.921, -4.711, -16.582], [-3.837, -4.723, -16.523], [-8.529, -8.512, -16.094], [-5.794, -2.077, -15.94], [-9.252, -3.458, -15.397], [-11.276, -7.87, -15.317], [-3.075, -2.654, -14.795], [-1.242, -0.414, -14.467], [-10.138, -5.67, -13.507], [-7.578, -6.524, -14.222], [-4.686, -6.596, -14.312], [-7.568, -1.549, -13.648], [-7.42, -8.644, -12.258], [-6.875, -3.43, -11.516], [-10.978, -6.32, -10.853], [-6.655, -6.11, -11.089], [-2.28, -1.678, -10.358], [-8.752, -2.256, -9.38], [-4.761, -2.292, -9.394], [-8.809, -6.669, -9.166], [-4.404, -6.68, -9.394], [-8.956, -4.411, -7.797], [-4.453, -4.448, -7.863], [-4.503, -0.078, -7.855], [0.035, -0.006, -7.87], [-2.234, -4.468, -6.376], [-6.702, -4.468, -6.376], [-6.702, 0.0, -6.376], [-2.234, 0.0, -6.376], [-11.169, -6.702, -4.653], [-6.702, -6.702, -4.653], [-6.702, -2.234, -4.653], [-2.234, -2.234, -4.653], [-8.936, -6.702, -2.929], [-4.468, -6.702, -2.929], [-4.468, -2.234, -2.929], [-8.936, -2.234, -2.929], [-8.936, -4.468, -1.464], [-4.468, -4.468, -1.464], [-4.468, 0.0, -1.464], [0.0, 0.0, -1.464], [-2.234, -4.468, 0.0], [-6.702, -4.468, 0.0], [-6.702, 0.0, 0.0], [-2.234, 0.0, 0.0], [-11.169, -6.702, 1.724], [-6.702, -6.702, 1.724], [-6.702, -2.234, 1.724], [-2.234, -2.234, 1.724], [-8.936, -6.702, 3.447], [-4.468, -6.702, 3.447], [-4.468, -2.234, 3.447], [-8.936, -2.234, 3.447], [-8.936, -4.468, 4.912], [-4.468, -4.468, 4.912], [-4.468, 0.0, 4.912], [0.0, 0.0, 4.912], [-2.234, -4.468, 6.376], [-6.702, -4.468, 6.376], [-6.702, 0.0, 6.376], [-2.234, 0.0, 6.376], [-11.044, -6.741, 8.136], [-6.895, -6.672, 8.114], [-6.46, -2.216, 8.048], [-2.299, -2.233, 8.101], [-4.479, -6.485, 9.646], [-8.835, -2.268, 9.616], [-8.945, -6.631, 10.07], [-4.471, -2.193, 10.07], [-10.063, -4.261, 11.098], [-5.156, -8.646, 10.871], [-2.035, -1.751, 11.322], [-8.684, -8.964, 12.004], [-3.176, -5.624, 11.838], [-11.539, -8.455, 12.738], [-2.82, -3.422, 13.386], [-8.858, -3.175, 13.569], [-1.02, -0.501, 13.597], [-7.276, -7.161, 13.844], [-5.507, -4.133, 13.927], [-4.154, -6.449, 14.485], [-6.6, -1.734, 14.644], [-3.702, -1.203, 15.169], [-9.908, -7.663, 15.184], [-7.775, -5.012, 15.699], [-10.949, -5.038, 15.839], [-1.05, -2.279, 16.121], [-12.697, -8.881, 16.244], [-4.515, -3.827, 16.799], [-6.509, -8.059, 16.848], [-7.281, -2.94, 17.587], [-5.452, -0.597, 17.565], [-8.92, -6.832, 17.995], [-3.223, -6.823, 18.063], [-9.964, -4.116, 18.484], [-2.83, -1.799, 18.488], [-6.48, -5.638, 19.156], [-9.006, -0.924, 19.218], [-3.717, -4.768, 19.929], [-5.486, -2.417, 19.981], [-7.762, -8.678, 20.36], [-11.02, -8.667, 20.366], [-9.954, -5.986, 20.777], [-8.186, -3.622, 20.82], [-4.531, -7.465, 21.522], [-2.025, -2.766, 21.564], [-7.293, -6.63, 22.234], [-5.52, -4.289, 22.281], [-4.469, -1.574, 22.751], [-7.697, -1.576, 22.697], [-9.976, -7.815, 23.16], [-2.793, -5.434, 23.191]]}}, {"contact_face": "(11-21)", "contact_strains_percent": [-3.2, -4.6], "area_angstrom2": 99.8, "formula": "Cd20Sc39Sn19Te46Zn20", "electron_barrier_eV": 0.46, "hole_barrier_eV": 1.01, "interface_energy_J_per_m2": -0.21, "rough_electron_barriers_at_the_semiconductors_upper_and_lower_faces_from_the_field_in_its_middle_eV": [0.32, 0.6], "depth_of_the_deepest_atom_whose_bonding_differs_from_the_bulks_angstrom": 3.5, "k_mesh": [4, 4, 1], "largest_force_eV_per_angstrom": 0.055, "relaxation_settled": true, "thickest_mixed_layer_angstrom": 2.2, "contact_atoms": 58, "contact_atoms_over_3.6_angstrom_from_the_semiconductors": 34, "structure_from_the_learned_potential": {"lattice_angstrom": [[4.468, 8.936, 0.0], [-8.936, 4.468, 0.0], [3.422, 1.882, 40.264]], "species": ["Sc", "Sn", "Sn", "Sn", "Sc", "Sc", "Sn", "Sn", "Sn", "Sc", "Sc", "Sc", "Sc", "Sc", "Sc", "Sc", "Sc", "Te", "Te", "Te", "Te", "Te", "Cd", "Cd", "Cd", "Cd", "Cd", "Te", "Te", "Te", "Te", "Te", "Zn", "Zn", "Zn", "Zn", "Zn", "Te", "Te", "Te", "Te", "Te", "Cd", "Cd", "Cd", "Cd", "Cd", "Te", "Te", "Te", "Te", "Te", "Zn", "Zn", "Zn", "Zn", "Zn", "Te", "Te", "Te", "Te", "Te", "Cd", "Cd", "Cd", "Cd", "Cd", "Te", "Te", "Te", "Te", "Te", "Zn", "Zn", "Zn", "Zn", "Zn", "Te", "Te", "Te", "Te", "Te", "Cd", "Cd", "Cd", "Cd", "Cd", "Te", "Te", "Te", "Te", "Te", "Zn", "Zn", "Zn", "Sc", "Zn", "Te", "Te", "Te", "Te", "Te", "Zn", "Sn", "Te", "Sc", "Sc", "Sc", "Sc", "Sc", "Sc", "Sc", "Sc", "Sn", "Sn", "Sn", "Sc", "Sc", "Sn", "Sn", "Sn", "Sc", "Sc", "Sc", "Sc", "Sc", "Sc", "Sc", "Sc", "Sn", "Sn", "Sn", "Sc", "Sc", "Sn", "Sn", "Sn", "Sc", "Sc", "Sc", "Sc", "Sc", "Sc", "Sc"], "cartesian_positions_angstrom": [[-4.19, 8.952, -16.897], [-6.873, 8.154, -16.575], [-1.563, 9.923, -16.475], [-3.227, 5.999, -16.149], [-4.874, 3.566, -16.09], [-0.4, 5.033, -16.087], [-2.047, 2.636, -15.932], [0.662, 7.776, -15.823], [-7.411, 5.097, -15.789], [3.314, 8.708, -15.797], [2.502, 5.83, -14.547], [-3.132, 11.34, -14.388], [-1.849, 7.608, -14.201], [-5.404, 6.51, -14.192], [0.827, 10.142, -13.997], [0.008, 2.25, -13.754], [-2.612, 4.386, -13.575], [-4.299, 8.973, -13.313], [0.126, 5.124, -13.126], [-5.32, 3.692, -13.108], [3.492, 8.327, -12.946], [-0.718, 8.959, -12.025], [-6.837, 6.65, -11.49], [-2.649, 6.428, -11.361], [-2.174, 2.391, -11.316], [2.039, 6.806, -10.841], [-2.083, 11.063, -10.643], [0.01, 2.205, -9.403], [-4.653, 6.728, -9.381], [-4.499, 11.142, -9.29], [-0.227, 6.627, -9.278], [-4.229, 2.319, -9.16], [-4.467, 4.582, -7.814], [-4.477, 8.865, -7.825], [0.005, 0.05, -7.843], [0.006, 4.401, -7.85], [0.004, 8.905, -7.831], [-6.702, 4.468, -6.376], [2.234, 4.468, -6.376], [2.234, 8.936, -6.376], [-2.234, 4.468, -6.376], [-2.234, 8.936, -6.376], [-2.234, 11.169, -4.653], [-6.702, 6.702, -4.653], [2.234, 6.702, -4.653], [-2.234, 2.234, -4.653], [-2.234, 6.702, -4.653], [0.0, 11.169, -2.929], [-4.468, 6.702, -2.929], [-4.468, 11.169, -2.929], [0.0, 2.234, -2.929], [0.0, 6.702, -2.929], [-4.468, 4.468, -1.464], [-4.468, 8.936, -1.464], [0.0, 0.0, -1.464], [0.0, 4.468, -1.464], [0.0, 8.936, -1.464], [-6.702, 4.468, 0.0], [2.234, 4.468, 0.0], [2.234, 8.936, 0.0], [-2.234, 4.468, 0.0], [-2.234, 8.936, 0.0], [-2.234, 11.169, 1.724], [-6.702, 6.702, 1.724], [2.234, 6.702, 1.724], [-2.234, 2.234, 1.724], [-2.234, 6.702, 1.724], [0.0, 11.169, 3.447], [-4.468, 6.702, 3.447], [-4.468, 11.169, 3.447], [0.0, 2.234, 3.447], [0.0, 6.702, 3.447], [-4.468, 4.468, 4.912], [-4.468, 8.936, 4.912], [0.0, 0.0, 4.912], [0.0, 4.468, 4.912], [0.0, 8.936, 4.912], [-6.702, 4.468, 6.376], [2.234, 4.468, 6.376], [2.234, 8.936, 6.376], [-2.234, 4.468, 6.376], [-2.234, 8.936, 6.376], [-2.18, 11.167, 8.15], [-6.577, 6.704, 8.072], [2.227, 6.735, 8.101], [-2.344, 2.23, 8.065], [-2.237, 6.69, 8.049], [0.016, 10.819, 9.825], [0.038, 2.168, 9.647], [-4.55, 11.5, 9.912], [-0.072, 6.782, 9.907], [-4.346, 6.751, 9.965], [-4.41, 4.26, 10.7], [-0.045, 4.393, 10.922], [-8.811, 4.763, 11.555], [-2.131, 7.011, 11.967], [-5.09, 10.464, 12.212], [-2.263, 4.124, 12.512], [-6.915, 8.448, 12.549], [-6.16, 4.186, 12.74], [-2.617, 9.693, 12.956], [0.275, 7.22, 13.842], [3.051, 7.602, 13.841], [-0.65, 1.15, 13.991], [-3.958, 6.821, 14.279], [-6.744, 6.301, 14.4], [-0.249, 4.181, 14.526], [-5.25, 9.45, 14.899], [-2.931, 11.826, 15.06], [-4.022, 3.969, 15.115], [-1.789, 8.478, 15.452], [1.299, 9.528, 15.497], [0.7, 6.484, 16.635], [3.349, 7.475, 16.604], [-1.957, 5.516, 16.677], [1.692, 3.667, 16.752], [0.01, 1.249, 16.888], [-4.482, 7.094, 17.063], [-6.154, 4.659, 17.046], [-2.489, 2.52, 17.563], [-3.354, 9.703, 17.487], [-0.719, 10.704, 17.846], [1.818, 8.487, 18.803], [-1.412, 7.374, 18.805], [-3.756, 4.808, 18.854], [-3.717, 12.309, 18.812], [-6.063, 9.688, 18.898], [-0.262, 4.142, 18.918], [-6.728, 6.364, 19.676], [-0.502, 1.218, 20.018], [-4.138, 7.427, 20.042], [-5.761, 3.436, 20.425], [-3.0, 2.568, 20.628], [-2.975, 10.012, 20.568], [-0.214, 9.137, 20.725], [-5.459, 11.376, 21.119], [-1.794, 5.134, 21.148], [0.782, 6.206, 21.478], [-5.637, 8.434, 22.241], [0.106, 2.902, 22.256], [2.181, 9.217, 22.33], [-2.178, 7.76, 22.34], [-4.532, 5.159, 22.354], [-7.773, 4.093, 22.32]]}, "structure_relaxed_in_r2scan": {"lattice_angstrom": [[4.468, 8.936, 0.0], [-8.936, 4.468, 0.0], [3.419, 1.914, 40.236]], "species": ["Sc", "Sn", "Sn", "Sn", "Sc", "Sc", "Sn", "Sn", "Sn", "Sc", "Sc", "Sc", "Sc", "Sc", "Sc", "Sc", "Sc", "Te", "Te", "Te", "Te", "Te", "Cd", "Cd", "Cd", "Cd", "Cd", "Te", "Te", "Te", "Te", "Te", "Zn", "Zn", "Zn", "Zn", "Zn", "Te", "Te", "Te", "Te", "Te", "Cd", "Cd", "Cd", "Cd", "Cd", "Te", "Te", "Te", "Te", "Te", "Zn", "Zn", "Zn", "Zn", "Zn", "Te", "Te", "Te", "Te", "Te", "Cd", "Cd", "Cd", "Cd", "Cd", "Te", "Te", "Te", "Te", "Te", "Zn", "Zn", "Zn", "Zn", "Zn", "Te", "Te", "Te", "Te", "Te", "Cd", "Cd", "Cd", "Cd", "Cd", "Te", "Te", "Te", "Te", "Te", "Zn", "Zn", "Zn", "Sc", "Zn", "Te", "Te", "Te", "Te", "Te", "Zn", "Sn", "Te", "Sc", "Sc", "Sc", "Sc", "Sc", "Sc", "Sc", "Sc", "Sn", "Sn", "Sn", "Sc", "Sc", "Sn", "Sn", "Sn", "Sc", "Sc", "Sc", "Sc", "Sc", "Sc", "Sc", "Sc", "Sn", "Sn", "Sn", "Sc", "Sc", "Sn", "Sn", "Sn", "Sc", "Sc", "Sc", "Sc", "Sc", "Sc", "Sc"], "cartesian_positions_angstrom": [[-4.194, 8.941, -16.888], [-6.884, 8.149, -16.553], [-1.568, 9.912, -16.472], [-3.224, 5.988, -16.143], [-4.898, 3.559, -16.051], [-0.398, 5.045, -16.059], [-2.064, 2.647, -15.94], [0.651, 7.79, -15.815], [-7.41, 5.099, -15.779], [3.304, 8.733, -15.844], [2.48, 5.859, -14.556], [-3.163, 11.367, -14.454], [-1.833, 7.613, -14.228], [-5.368, 6.493, -14.218], [0.812, 10.132, -14.0], [0.001, 2.276, -13.822], [-2.624, 4.386, -13.604], [-4.292, 8.988, -13.378], [0.1, 5.109, -13.121], [-5.321, 3.662, -13.097], [3.451, 8.394, -12.982], [-0.711, 8.918, -12.006], [-6.836, 6.649, -11.495], [-2.683, 6.495, -11.429], [-2.187, 2.348, -11.318], [1.997, 6.82, -10.913], [-2.085, 11.029, -10.654], [0.012, 2.211, -9.405], [-4.65, 6.732, -9.393], [-4.52, 11.144, -9.318], [-0.218, 6.62, -9.25], [-4.227, 2.318, -9.147], [-4.464, 4.587, -7.822], [-4.476, 8.88, -7.842], [0.001, 0.043, -7.862], [0.012, 4.396, -7.85], [0.008, 8.9, -7.84], [-6.702, 4.468, -6.376], [2.234, 4.468, -6.376], [2.234, 8.936, -6.376], [-2.234, 4.468, -6.376], [-2.234, 8.936, -6.376], [-2.234, 11.169, -4.653], [-6.702, 6.702, -4.653], [2.234, 6.702, -4.653], [-2.234, 2.234, -4.653], [-2.234, 6.702, -4.653], [0.0, 11.169, -2.929], [-4.468, 6.702, -2.929], [-4.468, 11.169, -2.929], [0.0, 2.234, -2.929], [0.0, 6.702, -2.929], [-4.468, 4.468, -1.464], [-4.468, 8.936, -1.464], [0.0, 0.0, -1.464], [0.0, 4.468, -1.464], [0.0, 8.936, -1.464], [-6.702, 4.468, 0.0], [2.234, 4.468, 0.0], [2.234, 8.936, 0.0], [-2.234, 4.468, 0.0], [-2.234, 8.936, 0.0], [-2.234, 11.169, 1.724], [-6.702, 6.702, 1.724], [2.234, 6.702, 1.724], [-2.234, 2.234, 1.724], [-2.234, 6.702, 1.724], [0.0, 11.169, 3.447], [-4.468, 6.702, 3.447], [-4.468, 11.169, 3.447], [0.0, 2.234, 3.447], [0.0, 6.702, 3.447], [-4.468, 4.468, 4.912], [-4.468, 8.936, 4.912], [0.0, 0.0, 4.912], [0.0, 4.468, 4.912], [0.0, 8.936, 4.912], [-6.702, 4.468, 6.376], [2.234, 4.468, 6.376], [2.234, 8.936, 6.376], [-2.234, 4.468, 6.376], [-2.234, 8.936, 6.376], [-2.2, 11.171, 8.164], [-6.577, 6.704, 8.085], [2.246, 6.727, 8.116], [-2.359, 2.231, 8.069], [-2.227, 6.682, 8.07], [0.003, 10.84, 9.828], [0.023, 2.171, 9.632], [-4.545, 11.522, 9.919], [-0.063, 6.779, 9.898], [-4.342, 6.764, 9.944], [-4.403, 4.286, 10.73], [-0.061, 4.391, 10.923], [-8.777, 4.793, 11.575], [-2.104, 7.01, 12.027], [-5.094, 10.454, 12.22], [-2.274, 4.128, 12.505], [-6.923, 8.427, 12.543], [-6.198, 4.181, 12.71], [-2.627, 9.686, 12.962], [0.277, 7.195, 13.836], [3.074, 7.581, 13.887], [-0.635, 1.146, 13.981], [-3.965, 6.806, 14.26], [-6.744, 6.3, 14.43], [-0.253, 4.116, 14.535], [-5.214, 9.433, 14.879], [-2.876, 11.799, 15.082], [-4.049, 3.95, 15.18], [-1.792, 8.447, 15.471], [1.314, 9.514, 15.53], [0.703, 6.48, 16.626], [3.37, 7.444, 16.612], [-1.962, 5.516, 16.663], [1.692, 3.678, 16.745], [0.017, 1.24, 16.869], [-4.481, 7.094, 17.054], [-6.154, 4.646, 17.068], [-2.472, 2.509, 17.574], [-3.362, 9.716, 17.475], [-0.719, 10.706, 17.846], [1.809, 8.487, 18.804], [-1.431, 7.379, 18.78], [-3.764, 4.799, 18.852], [-3.707, 12.319, 18.818], [-6.06, 9.698, 18.904], [-0.274, 4.148, 18.919], [-6.728, 6.355, 19.694], [-0.507, 1.224, 19.998], [-4.141, 7.422, 20.029], [-5.756, 3.425, 20.45], [-2.982, 2.59, 20.655], [-3.003, 10.016, 20.551], [-0.229, 9.164, 20.692], [-5.47, 11.398, 21.116], [-1.801, 5.166, 21.14], [0.767, 6.243, 21.478], [-5.641, 8.468, 22.214], [0.084, 2.924, 22.233], [2.158, 9.225, 22.308], [-2.174, 7.79, 22.324], [-4.522, 5.172, 22.353], [-7.786, 4.097, 22.312]]}}], "notes_on_the_results": {"notes": ["in cells 1 and 2 the two interfaces together are rich in the semiconductor's anions, as the search could choose among a face's endings and add atoms; a real contact with fewer to draw on could have another barrier", "in all of its cells the two crystals have mixed, so the interface isn't abrupt: the barrier there is that of the mixed layer found, and not of the contact's own crystal and face, and the interface energy includes the heat of that reaction, as far as this thin cell and short search let it go", "the search could add or remove atoms at the chemical potentials given, as if from a reservoir, and the interface energy includes what that gained; had the two crystals been their only source, with pure elements left over or the alloy's proportions shifted, the same cells would give 0.42 J/m², or less if those elements reacted in turn", "along (001) this ordered alloy is a stack of pure planes, and the search tried only three of each face's four endings, so which parent compound's layer meets the contact, and a surplus of up to a plane, may come from that limit or from only a slight preference"]}, "run_times": ["structure search with the learned potential PET-MAD, 2 runs (116 to 144 atoms): 605 to 977 s each on 16 vCPUs (AMD EPYC).", "r²SCAN relaxation in our DFT code, 2 runs (116 to 144 atoms): 280 to 312 s each on 16 vCPUs (AMD EPYC).", "r²SCAN single point in our DFT code (116 atoms): 281 s on 60 vCPUs (AMD EPYC).", "r²SCAN single point in our DFT code (144 atoms): 225 s on 60 vCPUs (Intel Xeon)."]}